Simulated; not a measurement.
{"formula": "RbZnInAs2", "space_group": "C2/m", "property": "band gap", "method": {"name": "HSE06, without phonons or spin–orbit coupling, but for the values that name the coupling", "program": "dft", "known_error": "In our tests on 150 semiconductors to which it gave 1 to 4 eV, HSE06 missed the measured gap by 0.3 eV on average, and was up to about 1 eV too narrow in ionic ones."}, "notes": ["Coordinates of k are in the reciprocal axes of the conventional cell."], "values": {"band_gap_eV": 1.07, "gap_type": "indirect, but nearly direct", "valence_top_at": "zone-boundary point k = (0, 0, 0.5)", "conduction_bottom_at": "Γ", "least_direct_gap_eV": 1.1, "least_direct_gap_at": "Γ", "band_gap_with_spin_orbit_eV": 1.06}, "structure": {"cell": {"a": 13.654, "b": 4.273, "c": 9.896, "beta": 98.23}, "sites": [["Rb", "4i", 0.1593, 0, 0.1671], ["Zn", "4i", 0.1755, 0, 0.5756], ["In", "4i", 0.4542, 0, 0.3122], ["As", "4i", 0.1261, 0, 0.814], ["As", "4i", 0.3634, 0, 0.5578]], "relaxed_in": "r²SCAN+rVV10", "starting_structure": "a calculated one from the Alexandria database"}, "ground_state": {"method": "r²SCAN+rVV10", "program": "dft", "energy_above_hull_meV_per_atom": 26, "band_gap_eV": 0.76, "magnetic_order": "none"}, "notes_on_the_results": {"notes": ["The gap with spin–orbit coupling is HSE06's, less the 0.01 eV that the coupling takes from the gap in r²SCAN on this structure."]}, "run_times": {"this_property": ["HSE06 single point with band energies (10 atoms, 60 k-points, bands at 5 k-points): 47 s on 16 vCPUs (Intel Xeon).", "r²SCAN single point, 2 runs (10 atoms): 13 s (36 k-points) and 30 s (144 k-points) on 4 vCPUs (Intel Xeon).", "r²SCAN single point with band energies (10 atoms, 96 k-points, bands at 140 k-points): 7 s on 16 vCPUs (AMD EPYC).", "r²SCAN single point with band energies (10 atoms, 96 k-points, bands at 30 k-points): 26 s on 4 vCPUs (Intel Xeon).", "r²SCAN+SOC single point with band energies (10 atoms, 60 k-points, with a search for the band edges over many further k-points): 26 s on 16 vCPUs (Intel Xeon).", "Together these used 26 vCPU-minutes.", "Of these, the runs added for a study of the band edges with spin–orbit coupling (methods run: r²SCAN, r²SCAN+SOC) used 13 vCPU-minutes.", "A calculation may also rest on runs that weren't added for it."]}}